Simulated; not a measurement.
{"formula": "Tb2O2S", "space_group": "P-3m1", "property": "Bader charges", "method": {"name": "r²SCAN, with Bader's analysis of the density", "program": "our DFT code", "known_error": "In our tests on ten compounds of lanthanides with 4f in the core, our DFT code's charge on the lanthanide was 0.03 to 0.08 e higher than VASP's, and no other element's differed by more."}, "notes": ["A Bader charge is not an oxidation state: in a salt it's usually smaller, and in an alloy it also counts how the atoms share the space.", "Our own script averages the atoms' charges, and gives any maximum of the density on a bond between two like atoms of a non-metal or metalloid to those atoms.", "The remaining notes are on the crystal's structure and ground state.", "Tb is calculated as trivalent, with its 4f electrons held in the core, so their moment and levels are left out. Its PAW file is pslibrary's, regenerated with an added f projector that was set by agreement with VASP.", "Tb's filled 4f level can really lie above the anions' bands, and narrow the gap greatly.", "The gap in r²SCAN is usually too narrow, unless a real 4f level lies inside it."], "values": {"mean_charges_e": {"Tb": 2.11, "O": -1.41, "S": -1.4}, "mean_basin_volumes_Å3": {"Tb": 14.5, "O": 13.9, "S": 26.4}}, "structure": {"cell": {"a": 3.812, "c": 6.618}, "sites": [["Tb", "2d", "1/3", "2/3", 0.2827], ["O", "2d", "1/3", "2/3", 0.6289], ["S", "1a", 0, 0, 0]], "relaxed_in": "r²SCAN", "starting_structure": "a calculated one from the Materials Project"}, "ground_state": {"method": "r²SCAN", "program": "our DFT code", "energy_above_hull_meV_per_atom": 0, "magnetic_order_without_4f_moments": "none"}, "run_times": {"this_property": ["Our DFT code, r²SCAN single point with Bader charges (5 atoms, 576 k-points): 7 s on 4 vCPUs (AMD EPYC)."]}}